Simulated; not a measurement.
{"formula": "Ba2MnSbSe5", "space_group": "Cmc2_1", "property": "magnetic ground state among collinear orders", "method": {"name": "r²SCAN+rVV10", "program": "dft", "known_error": "On metals of V to Ni other than oxides and halides in our tests, it told rightly whether a magnet has a net moment or is an antiferromagnet in 82 of 96, made strong magnets' net moments 14% too large on average, and gave moments to 13 of 22 that have no magnetic order. Its competing phases and elements may have used any of our builds. Put on one zero, their energies agreed within 0.13 meV per atom in nine of ten, but about one magnetic run in fifty ended in another state."}, "notes": ["The moments are spins alone, and a site's is that within a sphere whose radius is about 0.4 of its atom's shortest bond.", "A label such as Se1 counts that element's sites, in the structure's order.", "The values with spin–orbit coupling rest on a further run, with no atom moved and the spins started along c. All the others leave it out.", "The polarisation is averaged over about 0.1 eV.", "Moments that are too large can reverse the polarisation's sign, as they do in iron.", "In our tests, without rVV10, r²SCAN made most magnetic metals' net moments too large, a few by over half. A weak moment can be several times too large, and even a large one may not be real.", "Without a U, r²SCAN+rVV10 can turn an insulating sulfide or selenide with moments into a metal, as r²SCAN did GaV₄S₈ in our tests, though most such metals had no gap in HSE06 either."], "caution": "Some of these results are doubtful; see the notes after them.", "structure": {"cell": {"a": 4.326, "b": 18.54, "c": 13.016}, "sites": [["Ba", "4a", 0, 0.1146, 0], ["Ba", "4a", 0, 0.1293, 0.3651], ["Mn", "4a", 0, 0.4487, 0.2653], ["Sb", "4a", 0, 0.2052, 0.662], ["Se", "4a", 0, 0.0259, 0.6822], ["Se", "4a", 0, 0.2902, 0.0201], ["Se", "4a", 0, 0.3168, 0.3154], ["Se", "4a", 0, 0.3451, 0.6808], ["Se", "4a", 0, 0.4928, 0.9304]], "relaxed_in": "r²SCAN+rVV10", "starting_structure": "a calculated one from the Alexandria database"}, "values": {"magnetic_order": "ferromagnetic", "kind_of_order_is_decided_in_this_method": true, "net_moment_μB_per_formula_unit": 4.0, "magnetisation_T": 0.18, "site_moments_μB": {"Mn": 3.89, "Se1": -0.11, "Se2": -0.05, "Se5": -0.06}, "spin_polarisation_at_fermi_level_percent": 95, "with_spin_orbit": {"sizes_of_spin_moments_μB": {"Mn": 3.89}, "net_spin_moment_μB_per_formula_unit": 4.01}, "without_it_on_the_same_k_points": {"sizes_of_spin_moments_μB": {"Mn": 3.89}, "net_spin_moment_μB_per_formula_unit": 4.0}, "list_of_orders": [{"order": "parallel spins", "energy_meV_per_magnetic_atom": 0}, {"order": "spins opposed in none of the Mn–Mn pairs at 4.33 Å, none at 6.78 Å and all at 9.52 Å", "energy_meV_per_magnetic_atom": 8.0}, {"order": "spins opposed in none of the Mn–Mn pairs at 4.33 Å, half at 6.78 Å and none at 9.52 Å", "energy_meV_per_magnetic_atom": 11.4}, {"order": "spins opposed in none of the Mn–Mn pairs at 4.33 Å, 1/4 at 6.78 Å and all at 9.52 Å", "energy_meV_per_magnetic_atom": 12.6}, {"order": "spins opposed in all of the Mn–Mn pairs at 4.33 Å, all at 6.78 Å and half at 9.52 Å", "energy_meV_per_magnetic_atom": 33}]}, "ground_state": {"method": "r²SCAN+rVV10", "program": "dft", "energy_above_hull_meV_per_atom": 52}, "notes_on_the_results": {"notes": ["By their coarse meshes of k-points, the list's energies can be several meV off.", "This is the lowest state found from ten collinear starts. The list's distances and energies, per Mn, are from rougher runs with fewer k-points, on the structure relaxed from parallel spins. With the full k-points, and relaxed only where that promised a gain, the best other state lies 5.6 meV per Mn higher. The list leaves out further states, from +16.6 up.", "The minority spin has a gap of 1.43 eV, with the Fermi level within 0.05 eV of its lower edge."]}}